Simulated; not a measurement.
{"formula": "Ba2Cu2ThTe5", "space_group": "C2/m", "property": "spin–orbit splittings at the band edges", "method": {"name": "r²SCAN with spin–orbit coupling", "program": "dft", "known_error": "In our tests on 11 semiconductors with no atom heavier than tellurium, r²SCAN's split-off energies were typically 5% under the measured ones (in Carrier and Wei, arXiv:cond-mat/0403409), while its gaps are usually too narrow, and its spin splittings have had only one test against measurement (Sakano et al., arXiv:1205.3005)."}, "notes": ["The bands, and so the gap, were made self-consistent with spin–orbit coupling, with no atom moved.", "The crystal has an inversion, which with time reversal keeps every level twofold, so no band's spins are split.", "Coordinates of k are in the reciprocal axes of the conventional cell.", "The remaining notes are on the crystal's structure and ground state.", "r²SCAN+rVV10 puts Cu's and Ag's filled d levels too high, so such a compound's gap is typically 0.6 to 1.1 eV too narrow, and can close.", "With spin–orbit coupling a gap in r²SCAN+rVV10 is usually too narrow, so it needn't be nearer the real one than the gap without."], "caution": "Some of these results are doubtful; see the notes after them.", "structure": {"cell": {"a": 15.006, "b": 4.496, "c": 10.364, "beta": 115.52}, "sites": [["Ba", "4i", 0.1752, 0, 0.6955], ["Cu", "4i", 0.4508, 0, 0.7168], ["Th", "2a", 0, 0, 0], ["Te", "2d", 0, 0.5, 0.5], ["Te", "4i", 0.1501, 0, 0.3196], ["Te", "4i", 0.3764, 0, 0.0636]], "relaxed_in": "r²SCAN+rVV10", "starting_structure": "a calculated one, made by putting other elements into a structure from the Materials Project or the Crystallography Open Database and relaxing it with the learned potential PET-OMat"}, "values": {"r²SCAN_gap_without_the_coupling_eV": 0.47, "r²SCAN_gap_with_the_coupling_eV": 0.3, "valence_top_at": "Γ", "conduction_bottom_at": "zone-boundary point k = (1, 0, 0)", "valence_split_off_energy_eV": 0.47, "valence_spin_splitting_meV": 0, "valence_spin_splitting_coefficient_α_eV_Å": 0, "conduction_spin_splitting_meV": 0, "conduction_spin_splitting_coefficient_α_eV_Å": 0}, "ground_state": {"method": "r²SCAN+rVV10", "program": "dft", "energy_above_hull_meV_per_atom": 0, "magnetic_order": "none"}, "notes_on_the_results": {"notes": ["In so narrow a gap the coupling may have inverted the bands, which this calculation doesn't check.", "Without the coupling, the valence edge at Γ has three levels within 270 meV. With it, the second pair of levels there lies 160 meV lower than the first, and the third 603 meV lower. That fits one threefold level which the crystal field has split, with a split-off energy of 468 meV, though the levels' orbitals weren't examined.", "Without the coupling, the conduction edge isn't a threefold level that lies clear of the other bands, so it gets no split-off energy."]}, "run_times": {"this_property": ["r²SCAN single point, 2 runs (10 atoms): 17 s (36 k-points) and 34 s (120 k-points) on 4 vCPUs (Intel Xeon).", "r²SCAN single point with band energies (10 atoms, 81 k-points, bands at 125 k-points): 24 s on 16 vCPUs (Intel Xeon).", "r²SCAN single point with band energies (10 atoms, 81 k-points, bands at 10 k-points): 32 s on 4 vCPUs (Intel Xeon).", "r²SCAN+SOC single point with band energies (10 atoms, 54 k-points, with a search for the band edges over many further k-points): 41 s on 16 vCPUs (Intel Xeon).", "Together these used 23 vCPU-minutes."]}}